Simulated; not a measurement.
{"formula": "KNa2YSi6O15", "space_group": "Imma", "property": "self-trapping of a carrier as a small polaron", "of": {"carrier": "electron"}, "method": {"name": "r²SCAN supercell at one k-point, searched from several distortions in PBEsol, with the carrier's self-interaction avoided by taking its energy from an orbital of the distorted, neutral cell and its forces from a run with a twentieth of it, and corrected for the cell's size", "program": "VASP 6.6.1, with our DFT code for the permittivities, and pydefect 0.10.1 for the correction", "known_error": "In 34 cases in oxides and halides, of which only three were free holes, it agreed with measurement on whether a carrier traps itself."}, "notes": ["A starting distortion around a single atom was calculated for K and Si, and for no other element.", "The remaining notes are on the crystal's structure and ground state.", "The gap in r²SCAN is typically 20 to 30% too narrow, by our tests."], "values": {"trapping_energy_eV": 0.0}, "structure": {"cell": {"a": 8.567, "b": 14.973, "c": 10.611}, "sites": [["K", "4e", 0, 0.25, 0.1803], ["Na", "8g", 0.25, 0.508, 0.25], ["Y", "4a", 0, 0, 0], ["Si", "8h", 0, 0.15, 0.7154], ["Si", "16j", 0.1722, 0.1456, 0.4686], ["O", "4e", 0, 0.25, 0.7749], ["O", "8h", 0, 0.0724, 0.8163], ["O", "8h", 0, 0.1202, 0.408], ["O", "8i", 0.2043, 0.25, 0.429], ["O", "16j", 0.1526, 0.1391, 0.6218], ["O", "16j", 0.1906, 0.0862, 0.0847]], "relaxed_in": "r²SCAN", "starting_structure": "a calculated one from the Materials Project"}, "ground_state": {"method": "r²SCAN", "program": "our DFT code", "energy_above_hull_meV_per_atom": 0, "magnetic_order": "none"}, "notes_on_the_results": {"notes": ["The supercell has 100 atoms, and its images lie 10.1 Å apart. In that cell, at one mean-value k-point, away from Γ, VASP relaxed three starting distortions with PBEsol, in which none bound the electron, and then the likeliest of them with r²SCAN. In r²SCAN, at that k-point, the undistorted cell's lowest empty orbital is 57% on O, 18% on K, 12% on Si, 7% on Na and 6% on Y, counting only what lies within spheres about the atoms, which would miss much of it if it is s-like. The electron's level is the energy of the lowest empty orbital of the distorted, neutral cell.", "A localised electron is only metastable, and costs 0.13 eV more than a free one at the conduction-band bottom. So the trapping energy is given as 0. Its level lies 2.61 eV below that edge, and the distortion costs 2.74 eV.", "31% of its orbital is on one Si, with 53% in all on three O nearby. The Si's 4 bonds to O, of 1.58 to 1.65 Å, lengthen by between 0.07 and 0.13 Å. The Si moves 0.35 Å relative to those neighbours.", "These energies already include pydefect's correction for the cell's small size, mostly for the ions' polarisation beyond it. It lowers the electron's energy by 0.43 eV and deepens its level by 0.88 eV, but those parts depend on the supercell, and only the totals belong to the crystal. The correction uses a high-frequency permittivity of 2.4 to 2.5 by axis, and a static permittivity of 5.8 to 7.6 by axis."]}, "run_times": {"this_property": ["Our DFT code, r²SCAN single point (50 atoms, 16 k-points): 23 s on 4 vCPUs (AMD EPYC).", "Our DFT code, r²SCAN DFPT Γ-point phonons, permittivity and Born charges with their ground state (50 atoms, 16 k-points, further k-points of its own for the field's response): 2.2 min on 16 vCPUs (AMD EPYC).", "pydefect, finite-size charge corrections, 2 runs: 4 to 7 s each on 4 vCPUs (AMD EPYC)."]}}